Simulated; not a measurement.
{"formula": "HgAl2Se4", "space_group": "I-4", "property": "lattice thermal conductivity", "of": {"temperature_K": 600}, "method": {"name": "the phonons' Boltzmann equation with three-phonon, four-phonon and isotope scattering, and wave-like tunnelling between branches, on forces from r²SCAN", "program": "The DFT code, phono3py 4.13 and FourPhonon 1.3, with our own scripts for the force constants", "known_error": "In our test of r²SCAN near 300 K on 7 crystals with such strongly damped phonons, it was typically a factor of 1.4 from the measured value, and mostly too low."}, "notes": ["The conductivity is a mean over directions, for the perfect lattice as it is at 0 K, whether or not that survives to this temperature.", "The force constants were fitted to the forces in 206 randomly displaced supercells, with Born charges found by perturbation theory with r²SCAN.", "The strongest bonds set the cubic forces' share, which says little of a loosely held atom.", "The carriers' medians are weighted by the heat that each mode carries, and that of the free path needn't be the product of the other two. These medians follow whichever modes still carry the heat, so more scattering can raise them.", "Branches are counted from the lowest at each wavevector.", "The phonons' mesh has 1,694 wavevectors, and a listed mode's share of the heat is that of all its equivalent wavevectors together. The modes nearest Γ also stand for the longer waves that the mesh misses, so their shares, and those of the lowest frequencies, depend on the mesh. The four-phonon rates are sampled at random, so the lifetime and share of a mode that is scattered mostly that way can be far off.", "Tunnelling between branches is in the conductivity, and is left out of the shares of the heat and of the medians.", "Wavevectors q are in the reciprocal axes of the conventional cell.", "The values leave out spin–orbit coupling.", "The remaining notes are on the crystal's structure and ground state.", "The gap in r²SCAN is typically 20 to 30% too narrow, by our tests.", "With spin–orbit coupling a gap in r²SCAN is usually too narrow, so it needn't be nearer the real one than the gap without."], "caution": "Some of these results are doubtful; see the notes after them.", "structure": {"cell": {"a": 5.811, "c": 10.819}, "sites": [["Hg", "2a", 0, 0, 0], ["Al", "2b", 0, 0, 0.5], ["Al", "2c", 0, 0.5, 0.25], ["Se", "8g", 0.2279, 0.2307, 0.6377]], "relaxed_in": "r²SCAN", "starting_structure": "a measured one from the Crystallography Open Database"}, "values": {"conductivity_W_per_m_K": 0.97, "conductivity_by_axis_W_per_m_K": {"a": 0.98, "b": 0.98, "c": 0.95}, "isotopically_pure_conductivity_W_per_m_K": 0.97, "conductivity_in_100_nm_grains_W_per_m_K": 0.66, "frequency_below_which_heat_is_carried_in_100_nm_grains_cm-1": {"50%": 31, "90%": 102}, "percent_of_heat_by_the_lowest_three_branches_in_100_nm_grains": 66, "lattice_thermal_diffusivity_mm2_per_s": 0.63, "isochoric_heat_capacity_MJ_per_m3_K": 1.55, "heat_carriers": {"median_free_path_nm": 45, "median_speed_km_per_s": 1.8, "median_lifetime_ps": 19, "percent_of_heat_capacity_that_carries_half_the_heat": 0.25}, "frequency_below_which_heat_is_carried_cm-1": {"50%": 22, "90%": 83}, "percent_of_heat_by_frequency_cm-1": {"0 to 20": 47, "20 to 40": 29, "40 to 60": 5, "60 to 80": 8, "80 to 100": 4, "100 to 120": 2, "over 120": 4}, "percent_of_heat_by_branch": {"1": 31, "2": 24, "3": 23, "4": 5, "5": 3, "6": 5, "7 to 21": 9}, "modes_that_carry_the_most_heat": [{"branch": 1, "at": "q = (1/11, 0, 0)", "equivalent_wavevectors": 4, "frequency_cm-1": 10, "speed_km_per_s": 2.1, "lifetime_ps": 130, "percent_of_heat": 6.8}, {"branch": 3, "at": "q = (1/11, 0, 0)", "equivalent_wavevectors": 4, "frequency_cm-1": 17, "speed_km_per_s": 3.1, "lifetime_ps": 50, "percent_of_heat": 6.1}, {"branch": 2, "at": "q = (1/11, 0, 0)", "equivalent_wavevectors": 4, "frequency_cm-1": 12, "speed_km_per_s": 2.2, "lifetime_ps": 81, "percent_of_heat": 4.8}, {"branch": 1, "at": "q = (1/11, 0, 1/7)", "equivalent_wavevectors": 8, "frequency_cm-1": 10, "speed_km_per_s": 1.5, "lifetime_ps": 95, "percent_of_heat": 4.5}, {"branch": 3, "at": "q = (0, 0, 1/7)", "equivalent_wavevectors": 2, "frequency_cm-1": 14, "speed_km_per_s": 3.2, "lifetime_ps": 91, "percent_of_heat": 4.4}, {"branch": 3, "at": "q = (1/11, 0, 1/7)", "equivalent_wavevectors": 8, "frequency_cm-1": 24, "speed_km_per_s": 3.2, "lifetime_ps": 18, "percent_of_heat": 3.7}, {"branch": 2, "at": "q = (1/11, 0, 1/7)", "equivalent_wavevectors": 8, "frequency_cm-1": 17, "speed_km_per_s": 2.3, "lifetime_ps": 35, "percent_of_heat": 3.6}, {"branch": 2, "at": "q = (1/11, 1/11, 1/7)", "equivalent_wavevectors": 8, "frequency_cm-1": 16, "speed_km_per_s": 1.7, "lifetime_ps": 47, "percent_of_heat": 2.4}], "heat_capacity_weighted_anharmonic_linewidth_percent_of_frequency": 4.7, "cubic_forces_at_classical_thermal_displacements_percent_of_harmonic": 27, "four_phonon_percent_of_heat_carrying_phonons_scattering": 26, "tunnelling_percent_of_conductivity": 12}, "ground_state": {"method": "r²SCAN", "program": "dft", "energy_above_hull_meV_per_atom": 0, "magnetic_order": "none"}, "notes_on_the_results": {"notes": ["The conductivity would be 33% higher without four-phonon scattering, and unchanged in the relaxation-time approximation.", "Our own correction for the longest sound waves, which phono3py's mesh samples poorly, gives 16% of the conductivity.", "The grains' walls are taken to scatter every phonon. The conductivity in grains includes 0.12 W/(m K) of tunnelling, which was calculated again with the walls' scattering added to the modes' widths.", "Tunnelling isn't calculated again for the mean values without four-phonon scattering and with one isotope of each element, but is held at 0.12 W/(m K).", "By the fitted force constants, the lowest optical mode at Γ is 50 cm⁻¹, moving the atoms mostly perpendicular to c, with 48% of its kinetic energy on Se and 46% on Hg; and the lowest mode of the waves that double the cell, at q = (1/2, 0, 1/2), is 32 cm⁻¹, moving the atoms mostly along c, with 73% of its kinetic energy on Hg and 24% on Se. Under 40 cm⁻¹ the fit can be off by tens of cm⁻¹, and can hide a weak instability. A mode can be low because its atoms are heavy, so these shares needn't show which atom is held most loosely.", "At 600 K its phonons are strongly damped. Heat then also shifts their frequencies, which is left out, and can change the value by a third or more.", "A separate calculation of its harmonic spectrum, by frozen waves, found no imaginary mode at its own wavevectors.", "The remaining notes are on the crystal's structure and ground state.", "Learned potentials relaxed some other structures of this formula and put them higher, and DFT didn't calculate them, so one may still be lower."]}, "run_times": {"this_property": ["Drawing of randomly displaced supercells: 2 s on 4 vCPUs (AMD EPYC).", "r²SCAN single point, 54 runs: from 7 s (35 atoms, 9 k-points) to 15 s (35 atoms, 12 k-points) on 16 vCPUs (AMD EPYC), summing to 9.6 min.", "r²SCAN single point, 156 runs: from 12 s (21 atoms, 9 k-points) to 46 s (35 atoms, 2×2×2 k-mesh) on 4 vCPUs (AMD EPYC), summing to 62 min.", "r²SCAN DFPT permittivity and Born charges with their ground state (7 atoms, 75 k-points, 7×7×7 k-mesh for the density and further k-points of its own for the field's response): 35 s on 16 vCPUs (AMD EPYC).", "phono3py and FourPhonon, phonon Boltzmann transport with three-phonon scattering and randomly sampled four-phonon processes, after a fit of force constants to given forces (7 atoms, 1,694 three-phonon q-points): 3.6 min on 16 vCPUs (Intel Xeon).", "Together these used 7.9 vCPU-hours."]}}